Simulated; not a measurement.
{"formula": "MnPtGa", "space_group": "P6_3/mmc", "property": "surface energy and work function", "of": {"face": "(0 0 0 1)", "termination": "half a plane of Mn, with PtGa at 1.40 Å beneath it as cut"}, "method": {"name": "r²SCAN on a slab", "program": "dft", "known_error": "In our r²SCAN tests on four faces of Fe and Ni, work functions were 0.25 to 1.0 eV too low, and Fe's mean surface energy matched measurement; other magnets' are untested."}, "notes": ["The slab was started in the crystal's magnetic order, and no other was tried at the face.", "The surface stress is rough: in our test on one face of a metal, it went from 0.8 to 1.9 N/m with the mesh and the thickness.", "The moments are sizes, for each element's outermost atoms, however deep those lie. Each is within a sphere whose radius is about 0.4 of its atom's shortest bond, so a change in that bond at the face changes the value by that alone.", "The cut leaves half of one plane on each side, and a face that ends in a whole plane can have very different values.", "The cut breaks 18.5 Mn–Ga (2.86 Å), 18.5 Mn–Pt (2.86 Å), 12.3 Pt–Ga (2.79 Å) and 6.2 Mn–Mn (2.79 Å) bonds per nm², for the two new faces together.", "The slab is bare and stoichiometric. A learned potential (PET-OMat) chose its cut and starting positions, from which r²SCAN relaxed it. A reconstruction may have been missed, and no other thickness was tried.", "The values leave out spin–orbit coupling.", "The remaining notes are on the crystal's structure and ground state.", "r²SCAN can give a metal moments that are too large, or that the real one lacks, and can choose the wrong order.", "r²SCAN's large moments on Mn made several metals' volumes over 5% too large in our tests."], "values": {"surface_energy_J_per_m2": 1.25, "work_function_eV": 3.76, "tensile_surface_stress_averaged_over_directions_N_per_m": 0.6, "outer_atoms_move_out_from_slab_middle_A": {"Mn": -0.28}, "moment_within_spheres_of_topmost_atoms_μB": {"Mn": 4.21}, "their_moment_within_spheres_in_the_crystal_μB": {"Mn": 4.03}}, "structure": {"cell": {"a": 4.326, "c": 5.577}, "sites": [["Mn", "2a", 0, 0, 0], ["Pt", "2c", "1/3", "2/3", 0.25], ["Ga", "2d", "1/3", "2/3", 0.75]], "relaxed_in": "r²SCAN", "starting_structure": "a measured one from the Crystallography Open Database", "slab": {"atoms": 24, "thickness_A": 11.2, "surface_cell": {"a": 4.33, "b": 7.49, "gamma": 90.0}}}, "ground_state": {"method": "r²SCAN", "program": "dft", "energy_above_hull_meV_per_atom": 0, "magnetic_order": "ferromagnetic"}, "notes_on_the_results": {"notes": ["Another cut of this face gives 1.27 J/m², as the mean of its two sides."]}, "run_times": {"this_property": ["The learned potential PET-OMat, first guess at the structure, which DFT may not use (6 atoms): 10 s on 4 vCPUs (Intel Xeon).", "The learned potential PET-OMat, screening and relaxations of candidate slabs, 3 runs (at most 96 atoms): from 34 s (1 face) to 3.5 min (13 faces) on 16 vCPUs, summing to 4.7 min.", "r²SCAN relaxation in a fixed cell (12 atoms, 81 k-points, spin-polarised, cell with vacuum, 5 steps): 49 s on 4 vCPUs (Intel Xeon 6975P-C).", "r²SCAN relaxation in a fixed cell (24 atoms, 45 k-points, spin-polarised, cell with vacuum, 5 steps): 5 s on one H100 GPU.", "r²SCAN relaxation in a fixed cell, 4 runs (spin-polarised, cell with vacuum): from 42 s (18 atoms, 63 k-points, 5 steps) to 2.9 min (24 atoms, 81 k-points, 5 steps) on 16 vCPUs (AMD EPYC), summing to 7.8 min.", "r²SCAN single point, 4 runs (spin-polarised): from 21 s (6 atoms, 2,028 k-points) to 4.2 min (6 atoms, 2,184 k-points) on 4 vCPUs, summing to 7.9 min.", "r²SCAN single point, 2 runs (spin-polarised): 4 s (12 atoms, 1,248 k-points) and 5 s (24 atoms, 104 k-points, cell with vacuum) on one H100 GPU.", "r²SCAN single point, 6 runs (spin-polarised): from 54 s (12 atoms, 1,260 k-points) to 3.7 min (24 atoms, 104 k-points, cell with vacuum) on 16 vCPUs (AMD EPYC), summing to 12 min.", "Together these used 7.1 vCPU-hours and 13 s of an H100.", "These runs were for 6 cuts of its faces together."]}}